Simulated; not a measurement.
{"formula": "RbFe(HPO3)2", "space_group": "P6_3mc", "property": "magnetic ordering temperature, exchange couplings and magnons", "method": {"name": "r²SCAN+U (U = 2.5 eV on Fe) fit to collinear orders' energies, with a classical Monte Carlo", "program": "The DFT code and UppASD 6.0.2", "known_error": "On oxides and fluorides with a U it was mostly too low, and came within a quarter of the measured ordering temperature for 7 of 9 in our first test but only 1 of 11 in a second, where it gave 0.1 to 2 times the measured one, and it was far too high for a ferromagnetic iodide."}, "notes": ["These values belong to the calculated collinear order, which may well not be the real one, and another order would have others.", "The couplings are from the energies of collinear orders, with the relaxed crystal held. 10 runs were made, in cells of up to 48 atoms. The k-meshes have 15 to 50 points.", "The model leaves out anisotropy, which can hold a collinear order against a small gain.", "The Curie–Weiss temperature is much rougher than an ordering temperature, and can have the wrong sign where couplings compete.", "A coupling's neighbours are the number of such pairs that an atom of its first site has, on average.", "With the same couplings, quantum spins S would have mean-field and Curie–Weiss temperatures (S + 1)/S times as large as these classical ones.", "With a U the couplings and magnons may still be too strong. Classical spins order too low, which can hide that in the temperature.", "The remaining notes are on the crystal's structure and ground state.", "In our tests on oxides, the gap in r²SCAN with a U missed measured ones by 0.5 eV on average, and was about as often too wide as too narrow.", "r²SCAN+U can choose the wrong magnetic order, or give one to a crystal that really has none."], "caution": "Some of these results are doubtful; see the notes after them.", "structure": {"cell": {"a": 5.357, "c": 12.729}, "sites": [["Rb", "2b", "1/3", "2/3", 0], ["Fe", "2b", "1/3", "2/3", 0.2948], ["H", "2a", 0, 0, 0.24], ["H", "2b", "1/3", "2/3", 0.5602], ["P", "2a", 0, 0, 0.3492], ["P", "2b", "1/3", "2/3", 0.6705], ["O", "6c", 0.1569, 0.8431, 0.3875], ["O", "6c", 0.4917, 0.5083, 0.7016]], "relaxed_in": "r²SCAN+U (U = 2.5 eV on Fe)", "starting_structure": "a calculated one from the Materials Cloud three-dimensional crystals database, as copied in the data set Massive Atomic Diversity"}, "values": {"neel_temperature_K": null, "mean_field_temperature_K": null, "curie_weiss_temperature_K": -54, "model_keeps_the_order": false, "magnon_bandwidth_meV": null, "mean_spins_with_what_they_induce_μB": {"Fe": 5.0}, "chief_couplings": [{"pair": "Fe–Fe", "distance_Å": 5.36, "neighbours": 6, "spins": "67% opposed", "J_meV": -2.33}, {"pair": "Fe–Fe", "distance_Å": 7.08, "neighbours": 6, "spins": "33% opposed", "J_meV": 0.01}, {"pair": "Fe–Fe", "distance_Å": 8.88, "neighbours": 6, "spins": "opposed", "J_meV": 0.0}]}, "ground_state": {"method": "r²SCAN+U", "program": "dft", "energy_above_hull_meV_per_atom": 26, "magnetic_order": "antiferromagnetic"}, "notes_on_the_results": {"notes": ["They are fitted to E = −Σ J e·e over pairs of unit vectors, so a positive J favours parallel spins. There are 3 couplings, out to 8.9 Å, which take in those of longer bonds. The fit misses the energies by 0.00 meV per spin, where those energies span 9.4 meV per spin.", "All of one atom's couplings add up to: Fe +4.69 meV. In such a sum each counts as positive where it favours this order. In the model, parallel spins lie 9.3 meV per spin above this order, with the structure held.", "Cooled in UppASD, the model ends in a spiral or canted state, 1.2 meV per spin below this order. That gain is 33.1% of the cooled state's energy. In that state the Fe–Fe pairs at 5.36 Å that are parallel in this order have a mean cosine of −0.50, and the Fe–Fe pairs at 5.36 Å that are opposed in this order have a mean cosine of −0.50.", "In a classical Monte Carlo (UppASD) the cooled state orders at 8.8 K, against 27 K in mean field. Since that state isn't the collinear order that was calculated, neither of its temperatures is given as a value. In one direction its order has next to no stiffness, since its layers or chains are hardly coupled or since couplings cancel, and a lone layer or chain of such spins never quite orders. So the Monte Carlo's figure is only an estimate: the temperature at which the order spreads across the finite sample that was simulated, or across one of its layers. Whether and where the real crystal orders would depend on its anisotropy and on quantum fluctuations, which are left out."]}, "run_times": {"this_property": ["r²SCAN+U single point, 8 runs (48 atoms, spin-polarised): from 15 s (25 k-points) to 33 s (16 k-points) on 16 vCPUs (AMD EPYC), summing to 2.5 min.", "r²SCAN+U single point, 2 runs (24 atoms, 50 k-points, spin-polarised): 28 to 29 s each on 4 vCPUs (AMD EPYC).", "UppASD, classical Heisenberg Monte Carlo temperature scan with the model's ground state (4 spins and 36 couplings per cell, supercells of some thousands of spins): 53 s on 16 vCPUs (AMD EPYC).", "Together these used 59 vCPU-minutes."]}}